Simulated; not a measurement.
{"formula": "In2UBr2Cl4", "space_group": "C2/m", "property": "orbital make-up of the electronic states", "method": {"name": "r²SCAN+U (U = 1 eV on uranium), with Löwdin's projections of the states", "program": "dft", "known_error": "We haven't tested it with a U on an f shell, and without a U another choice of orbitals often changes a share by 10 to 60% of itself, and typically moves a centre by 0.1 eV, or by 0.3 for an early metal's d and 0.7 for a metal's p."}, "notes": ["The DFT code projects the states on free atoms' orbitals, made orthogonal by Löwdin's method, and our own script averages over energy, so counts and shares are approximate.", "A shell's centre is the mean energy of the middle 80% of its filled states, over all its element's atoms, and its marks are the means around their 10% and 90% points. Its count includes its share of the bonds, so a formally empty shell has one too.", "Energies are from the valence-band top, and states are counted down to −12 eV, or −17 for In 5s, In 5p, U 6d, Br 4p and Cl 3p. A shell may have gaps between its marks, so its centre is a mean and needn't be a level. Weight in a distant band can pull a mark far out, and the centre too.", "The U lowers the filled states of the shell that it acts on and raises the empty ones, so these figures depend on its size.", "In reality the 5f states of U are much changed by spin–orbit coupling and by correlation, which are left out, so their figures are only a rough guide.", "The shares of the highest filled and the lowest empty state are means over any states that are degenerate with them. Those within 0.3 eV can differ, since a flatter band nearby can outweigh that state.", "The rest of the states lies in shells that aren't named, such as most elements' outer s, or in no orbital, as between the atoms. Most metals' empty p shells aren't projected on, so their neighbours' counts and shares take in part of that weight.", "The d shell of U is wide enough to take in part of the neighbours' states, so its weight in the filled states can be too high.", "These states are calculated without spin–orbit coupling, which would split Br 4p and In 5p.", "The remaining notes are on the crystal's structure and ground state.", "The ground state's moments on uranium are the spins alone, without the orbital moments that spin–orbit coupling brings. The real moments on uranium, and their order, may be quite different, or they may vanish.", "In our tests on UO₂, CeO₂ and CeF₃, the gap in r²SCAN+U was about 1 to 3 eV too narrow (against the measured gaps in Chen and Kaltsoyannis, J. Phys. Chem. C 126, 11426, 2022; Lukens et al., Chemical Science, 2023; and Itoh et al., Journal of Luminescence, 2009).", "r²SCAN+U can choose the wrong magnetic order, or give one to a crystal that really has none."], "caution": "The crystal's structure or ground state is in some doubt; see the notes after the results.", "values": {"filled_shells": {"In 5s": {"electrons_per_atom": 1.9, "centre_eV": -1.98, "lower_mark_eV": -4.3, "upper_mark_eV": -0.5}, "In 5p": {"electrons_per_atom": 0.7, "centre_eV": null, "lower_mark_eV": null, "upper_mark_eV": -1.2}, "U 6d": {"electrons_per_atom": 2.2, "centre_eV": null, "lower_mark_eV": null, "upper_mark_eV": -2.0}, "U 5f": {"electrons_per_atom": 2.8, "centre_eV": -0.76, "lower_mark_eV": -2.4, "upper_mark_eV": -0.1}, "Br 4p": {"electrons_per_atom": 5.3, "centre_eV": -1.78, "lower_mark_eV": -3.2, "upper_mark_eV": -1.0}, "Cl 3p": {"electrons_per_atom": 5.3, "centre_eV": -2.68, "lower_mark_eV": -3.9, "upper_mark_eV": -1.5}}, "shares_within_0.3_eV_of_the_valence_band_top_percent": {"U 5f": 77, "Br 4p": 9, "Cl 3p": 9, "In 5s": 4, "In 5p": 1, "the rest": 1}, "shares_within_0.3_eV_of_the_conduction_band_bottom_percent": {"U 5f": 85, "Cl 3p": 8, "Br 4p": 4, "In 5p": 1, "the rest": 2}, "shares_of_the_highest_filled_state_percent": {"U 5f": 56, "In 5s": 16, "Cl 3p": 14, "Br 4p": 12, "In 5p": 1, "the rest": 1}, "shares_of_the_lowest_empty_state_percent": {"U 5f": 86, "Cl 3p": 8, "Br 4p": 3, "the rest": 2}, "other_spins_edge_below_the_valence_band_top_eV": 0.27, "other_spins_edge_above_the_conduction_band_bottom_eV": 0.93, "top_and_bottom_have_opposite_spins": false}, "structure": {"cell": {"a": 12.887, "b": 7.217, "c": 6.783, "beta": 95.12}, "sites": [["In", "4i", 0.2991, 0, 0.7522], ["U", "2a", 0, 0, 0], ["Br", "4i", 0.1385, 0, 0.3405], ["Cl", "8j", 0.1201, 0.2507, 0.8525]], "relaxed_in": "r²SCAN+U (U = 1 eV on uranium)", "starting_structure": "a calculated one from the Alexandria database"}, "ground_state": {"method": "r²SCAN+U", "program": "dft", "energy_above_hull_meV_per_atom": 79, "magnetic_order": "ferromagnetic", "kind_of_order_is_decided_in_this_method": false}, "notes_on_the_results": {"notes": ["Part of In 5p lies far down, among the s bands, which pull its lower mark down to −14.5 eV, and can pull its centre too, which comes out at −4.38 eV, so neither is given as a value.", "Part of U 6d lies far down, among the s bands, which pull its lower mark down to −14.8 eV, and can pull its centre too, which comes out at −5.04 eV, so neither is given as a value.", "The remaining notes are on the crystal's structure and ground state.", "The magnetic order is undecided, since the lowest states are too close to rank with confidence.", "The electrons with a U may settle in several states, and this is the lowest that a search found in this cell."]}, "run_times": {"this_property": ["r²SCAN+U single point with density of states (9 atoms, 4×4×4 k-mesh, 648-point k-mesh for the density of states, spin-polarised): 62 s on 16 vCPUs (Intel Xeon)."]}}